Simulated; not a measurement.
{"formula": "PrZn2Al2", "space_group": "I4/mmm", "property": "plasma frequency and Fermi velocity", "method": {"name": "r²SCAN", "program": "Our DFT code and BoltzTraP2 26.3.1", "known_error": "In our tests on 28 metals, its plasma frequencies missed the measured ones by 13% in the median and were mostly too high, most of all in the magnets Fe and FeSn, at 1.7 and 2.6 times the measured."}, "notes": ["BoltzTraP2 interpolated the bands from 525 irreducible k-points. The sums over the Fermi surface are at 300 K, without spin–orbit coupling. The plasma frequency is Drude's, unscreened. All electrons are taken to have one mean free path λ, which isn't calculated. Correlations that make electrons heavier are left out.", "The remaining notes are on the crystal's structure and ground state.", "Pr is calculated as trivalent, with its 4f electrons held in the core, so their moment and levels are left out. Its PAW file is pslibrary's, regenerated with an added f projector that was set by agreement with VASP."], "values": {"plasma_frequency_eV": 4.9, "rms_fermi_velocity_1e5_m_per_s": 7.97, "resistivity_times_mean_free_path_1e-16_ohm_m2": 17.7, "lowest_plasma_frequency_eV": 3.81, "highest_plasma_frequency_eV": 5.35, "resistivity_times_mean_free_path_along_best_axis_1e-16_ohm_m2": 15.8, "resistivity_times_mean_free_path_along_worst_axis_1e-16_ohm_m2": 23.4}, "structure": {"cell": {"a": 4.201, "c": 10.891}, "sites": [["Pr", "2a", 0, 0, 0], ["Zn", "4e", 0, 0, 0.3878], ["Al", "4d", 0, 0.5, 0.25]], "relaxed_in": "r²SCAN", "starting_structure": "a measured one from the Crystallography Open Database"}, "ground_state": {"method": "r²SCAN", "program": "our DFT code", "energy_above_hull_meV_per_atom": 0, "magnetic_order_without_4f_moments": "none"}, "notes_on_the_results": {"notes": ["The plasma frequency is 5.35 eV in the ab plane and 3.81 along c, with a root mean square of 4.90.", "The resistivity times λ is 15.8 × 10⁻¹⁶ Ω m² in the ab plane and 23.4 along c, with a harmonic mean of 17.7."]}, "run_times": {"this_property": ["Our DFT code, r²SCAN single point with band energies, 4 runs (5 atoms, 512 k-points): from 7 s (bands at 89 k-points) to 13 s (bands at 320 k-points) on 4 vCPUs (AMD EPYC), summing to 38 s.", "Our DFT code, r²SCAN single point with band energies (5 atoms, 512 k-points, bands at 525 k-points): 8 s on 16 vCPUs (AMD EPYC).", "BoltzTraP2, band interpolation and Boltzmann transport, 3 runs (5 atoms, 3 bands): from 8 s (525 irreducible k-points) to 9 s (187 irreducible k-points) on 4 vCPUs (Intel Xeon), summing to 26 s.", "Together these used 6.4 vCPU-minutes."]}}